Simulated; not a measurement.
{"formula": "CuGeO3", "space_group": "R-3", "property": "surface energy and band edges", "of": {"face": "(0 2 -2 1)", "termination": "O (out of GeO), with Ge (out of GeO) at 0.26 Å and GeO2 at 1.02 Å beneath it as cut"}, "method": {"name": "r²SCAN on a slab", "program": "dft"}, "notes": ["The cut isn't flat, but goes round some atoms.", "The cut breaks 3.9 Ge–O (1.74 to 1.76 Å) and 2.0 Cu–O (1.92 Å) bonds per nm², for the two new faces together.", "The slab is bare and stoichiometric. A learned potential (PET-OMat) chose its cut and starting positions, from which r²SCAN relaxed it, with its middle held.", "The remaining notes are on the crystal's structure and ground state.", "r²SCAN can choose the wrong magnetic order, or give one to a crystal that really has none."], "caution": "Some of these results are doubtful; see the notes after them.", "values": {"surface_energy_J_per_m2": null, "ionisation_energy_eV": null, "electron_affinity_eV": null}, "structure": {"cell": {"a": 14.896, "c": 7.981}, "sites": [["Cu", "18f", 0.0098, 0.4101, 0.4479], ["Ge", "18f", 0.0412, 0.8207, 0.5356], ["O", "18f", 0.0104, 0.7073, 0.4226], ["O", "18f", 0.0469, 0.5474, 0.3734], ["O", "18f", 0.0732, 0.1826, 0.4002]], "relaxed_in": "r²SCAN", "starting_structure": "a calculated one from the Materials Cloud three-dimensional crystals database, as copied in the data set Massive Atomic Diversity", "slab": {"atoms": 180, "thickness_A": 30.1, "surface_cell": {"a": 10.11, "b": 10.11, "gamma": 94.9}}}, "ground_state": {"method": "r²SCAN", "program": "dft", "energy_above_hull_meV_per_atom": 53, "magnetic_order": "antiferromagnetic"}, "notes_on_the_results": {"notes": ["The slab, or the cell that it's set against, may not have kept the crystal's state of spins and orbitals, since the slab has under a quarter of that cell's gap. So its figures are unreliable, and none is given as a value.", "The remaining notes are on the crystal's structure and ground state.", "Another structure of this formula, a measured one (COD 1539510) in space group Pmma, lies 17 meV per atom below the crystal.", "Without a U, the gap in r²SCAN of a compound with moments on an open d shell can be several times too narrow."], "on_the_method": {"known_error": "None applies, since it gives no value."}}, "run_times": {"this_property": ["The learned potential PET-OMat, first guess at the structure, which DFT may not use (60 atoms): 12 s on 4 vCPUs (AMD EPYC).", "The learned potential PET-OMat, screening and relaxations of candidate slabs, 6 runs: from 8 s (at most 96 atoms) to 23 min (at most 196 atoms, 9 faces) on 16 vCPUs (AMD EPYC), summing to 31 min.", "r²SCAN relaxation in a fixed cell, 10 runs (spin-polarised, cell with vacuum): from 5.5 min (120 atoms, 4 k-points, 7 steps) to 15 min (180 atoms, 9 k-points, 7 steps) on 16 vCPUs (AMD EPYC), summing to 95 min.", "r²SCAN relaxation in a fixed cell (180 atoms, 12 k-points, spin-polarised, cell with vacuum, 4 steps): 6.1 min on 32 vCPUs (AMD EPYC).", "r²SCAN single point, 17 runs (spin-polarised): from 36 s (60 atoms, 16 k-points) to 12 min (180 atoms, 4 k-points, cell with vacuum) on 16 vCPUs, summing to 64 min.", "r²SCAN single point (180 atoms, 24 k-points, spin-polarised, cell with vacuum): 18 min on 32 vCPUs (Intel Xeon).", "r²SCAN single point with band energies (180 atoms, 24 k-points, bands at 14 k-points, spin-polarised, cell with vacuum): 29 min on 32 vCPUs (Intel Xeon).", "r²SCAN single point with band energies, 5 runs (spin-polarised): from 17 s (60 atoms, 2×2×2 k-mesh, bands at 1 k-point) to 13 min (180 atoms, 9 k-points, bands at 14 k-points, cell with vacuum) on 16 vCPUs (AMD EPYC), summing to 44 min.", "HSE06 single point (60 atoms, 2×2×2 k-mesh, spin-polarised): 41 s on 32 vCPUs (AMD EPYC).", "HSE06 single point, 2 runs (120 atoms, 2 k-points, spin-polarised, cell with vacuum): 5.9 to 6.1 h each on 32 vCPUs (Intel Xeon).", "HSE06 single point, with its SCF unconverged, 3 runs (120 atoms, 4 k-points, spin-polarised, cell with vacuum): 1.7 to 4.4 h each on 32 vCPUs (Intel Xeon), summing to 8.4 h.", "HSE06 single point, out of memory (120 atoms, 4 k-points, spin-polarised, cell with vacuum): 78 s on 16 vCPUs (AMD EPYC).", "Together these used 743 vCPU-hours.", "These runs were for 5 cuts of its faces together."]}}